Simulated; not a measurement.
{"formula": "BaLaCl5", "space_group": "C2/c", "property": "Bader charges", "method": {"name": "r²SCAN+rVV10, with Bader's analysis of the density", "program": "our DFT code", "known_error": "In our tests on over 100 crystals, our DFT code's and VASP's mean charges of an element differed by 0.01 e in the median, and by about 0.3 e at most, in perchlorates, where our DFT code's match a calculation with all the electrons."}, "notes": ["A Bader charge is not an oxidation state: in a salt it's usually smaller, and in an alloy it also counts how the atoms share the space.", "Our own script averages the atoms' charges, and gives any maximum of the density on a bond between two like atoms of a non-metal or metalloid to those atoms.", "The remaining notes are on the crystal's structure and ground state.", "The gap of a halide in r²SCAN+rVV10 is typically 25 to 35% too narrow, by our tests."], "caution": "The crystal's structure or ground state is in some doubt; see the notes after the results.", "values": {"mean_charges_e": {"Ba": 1.65, "La": 2.13, "Cl": -0.76}, "mean_basin_volumes_Å3": {"Ba": 26.4, "La": 19.7, "Cl": 28.7}}, "structure": {"cell": {"a": 5.559, "b": 19.661, "c": 6.95, "beta": 92.97}, "sites": [["Ba", "4e", 0, 0.1747, 0.25], ["La", "4e", 0, 0.4213, 0.25], ["Cl", "4e", 0, 0.8691, 0.25], ["Cl", "8f", 0.0063, 0.3074, 0.9918], ["Cl", "8f", 0.2484, 0.464, 0.6049]], "relaxed_in": "r²SCAN+rVV10", "starting_structure": "a calculated one from the Alexandria database"}, "ground_state": {"method": "r²SCAN+rVV10", "program": "our DFT code", "energy_above_hull_meV_per_atom": 10, "magnetic_order": "none"}, "notes_on_the_results": {"notes": ["The remaining notes are on the crystal's structure and ground state.", "Learned potentials relaxed some other structures of this formula and put them higher, and DFT didn't calculate them, so one may still be lower."]}, "run_times": {"this_property": ["Our DFT code, r²SCAN+rVV10 single point with Bader charges (14 atoms, 108 k-points): 8 s on 16 vCPUs (AMD EPYC)."]}}